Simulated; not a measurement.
{"series": "Rh on Ga's site in different crystals", "what_changes": "the host, in order of its band gap", "about": "These values are gathered from the members' own records, and the series may have further members that aren't given here. A pair of members is compared in the methods that have both. The methods disagree on it if two put it in opposite orders, each by more than any stated margin, and it's otherwise too close to tell if one is within that margin. Signs are counted likewise. A percentage is null where the mean size is within the margin. Agreement between methods doesn't show that they're right.", "quantities": [{"quantity": "the donor level, at which it stops being positive, in eV below the conduction-band bottom", "methods_and_checks": ["Each member is one guest atom in a supercell at one k-point, corrected for the cell's size, and usually by a larger cell in r²SCAN, which in narrow gaps has four. With VASP its structures were searched for in PBEsol and relaxed in r²SCAN, with rVV10 where that is named. The hybrids HSE06 and DD-RSH-CAM, in our DFT code, start mainly from those and from each other's, and r²SCAN's levels are set against HSE06's band edges, so the three aren't independent. Spin–orbit coupling is left out. Where an element has several sites, members may be on different ones. A value that isn't settled is left out, and the members' own records have further doubts. On 104 measured levels r²SCAN was 14% of the gap off on average, which passed our mark. It missed on 3d metals on a site and in Ge. On 105 measured levels HSE06 was 13% of the gap off on average, which passed our mark. It missed on 3d metals on a site, on interstitials and in Ge. On 98 measured levels DD-RSH-CAM was 16% of the gap off on average, which passed our mark. It missed on 3d metals on a site, on interstitials, in Ge, on single acceptors, on interstitial hydrogen and on 3d metals. The tests of the method as it's run here weren't blind: the calculation, and our rules for which values count, were refined after results on those cases had been seen, though nothing was fitted to them. In earlier blind tests against measurement, all three passed our mark on hydrogen and missed it on single donors, and r²SCAN passed it on 3d metals and missed it on single acceptors. A level in the gap is never negative, so the tally of signs says nothing here."], "members": [{"member": "GaSb (F-43m)", "note": "None was found in each method."}, {"member": "GaAlSb2 (P-4m2)", "r²SCAN+rVV10": 0.72, "HSE06": 0.88, "DD-RSH-CAM": 0.93}, {"member": "GaAs (F-43m)", "note": "It was also given starting structures that our other runs suggested, which other members may have lacked.", "r²SCAN": 0.89, "HSE06": 0.99, "DD-RSH-CAM": 1.18}, {"member": "Ga7AlAs8 (F-43m)", "r²SCAN": 0.87, "HSE06": 0.95, "DD-RSH-CAM": 1.12}, {"member": "Ga3AlAs4 (P-43m)", "r²SCAN": 1.19, "HSE06": 1.27, "DD-RSH-CAM": 1.51}, {"member": "GaAlAs2 (P-4m2)", "r²SCAN": 1.29, "HSE06": 1.4, "DD-RSH-CAM": 1.59}, {"member": "ZnInGaO4 (R3m)", "r²SCAN": 1.57, "HSE06": 1.99, "DD-RSH-CAM": 2.61}, {"member": "GaP (F-43m)", "note": "It was also given starting structures that our other runs suggested, which other members may have lacked.", "r²SCAN": 1.73, "HSE06": 1.86, "DD-RSH-CAM": 1.85}, {"member": "Ga3AlP4 (P-43m)", "r²SCAN": 1.62, "HSE06": 1.75, "DD-RSH-CAM": 1.77}, {"member": "GaAl3P4 (P-43m)", "r²SCAN": 1.42, "HSE06": 1.55, "DD-RSH-CAM": 1.67}, {"member": "GaN (P6_3mc)", "r²SCAN": 1.57, "HSE06": 1.76, "DD-RSH-CAM": 1.99}, {"member": "Ga2O3 (C2/m)", "r²SCAN": 2.39, "HSE06": 2.68, "DD-RSH-CAM": 3.47}, {"member": "Ga2O3 (R-3c)", "r²SCAN": 2.72, "HSE06": 3.01, "DD-RSH-CAM": 3.65}], "agreement": {"margin": 0.05, "all methods": {"on_each_member's_sign": {"agree": 12, "disagree": 0}, "on_each_pair's_order": {"agree": 60, "disagree": 2, "too_close_to_tell": 4}}, "DD-RSH-CAM against HSE06": {"on_each_member's_sign": {"agree": 12, "disagree": 0}, "on_each_pair's_order": {"agree": 63, "disagree": 1, "too_close_to_tell": 2}, "mean_difference": 0.271, "mean_absolute_difference_as_percent_of_the_mean_size": 16.3, "mean_absolute_difference_in_changes_between_members_as_percent_of_their_mean_size": 38.1}, "r²SCAN against HSE06": {"on_each_member's_sign": {"agree": 11, "disagree": 0}, "on_each_pair's_order": {"agree": 50, "disagree": 1, "too_close_to_tell": 4}, "mean_difference": -0.177, "mean_absolute_difference_as_percent_of_the_mean_size": 10.2, "mean_absolute_difference_in_changes_between_members_as_percent_of_their_mean_size": 16.1}}}, {"quantity": "the acceptor level, at which it turns negative, in eV above the valence-band top", "methods_and_checks": ["Each member is one guest atom in a supercell at one k-point, corrected for the cell's size, and usually by a larger cell in r²SCAN, which in narrow gaps has four. With VASP its structures were searched for in PBEsol and relaxed in r²SCAN, with rVV10 where that is named. The hybrids HSE06 and DD-RSH-CAM, in our DFT code, start mainly from those and from each other's, and r²SCAN's levels are set against HSE06's band edges, so the three aren't independent. Spin–orbit coupling is left out. Where an element has several sites, members may be on different ones. A value that isn't settled is left out, and the members' own records have further doubts. On 104 measured levels r²SCAN was 14% of the gap off on average, which passed our mark. It missed on 3d metals on a site and in Ge. On 105 measured levels HSE06 was 13% of the gap off on average, which passed our mark. It missed on 3d metals on a site, on interstitials and in Ge. On 98 measured levels DD-RSH-CAM was 16% of the gap off on average, which passed our mark. It missed on 3d metals on a site, on interstitials, in Ge, on single acceptors, on interstitial hydrogen and on 3d metals. The tests of the method as it's run here weren't blind: the calculation, and our rules for which values count, were refined after results on those cases had been seen, though nothing was fitted to them. In earlier blind tests against measurement, all three passed our mark on hydrogen and missed it on single donors, and r²SCAN passed it on 3d metals and missed it on single acceptors. A level in the gap is never negative, so the tally of signs says nothing here."], "members": [{"member": "GaSb (F-43m)", "r²SCAN+rVV10": 0.57, "HSE06": 0.5, "DD-RSH-CAM": 0.49}, {"member": "GaAlSb2 (P-4m2)", "r²SCAN+rVV10": 0.62, "HSE06": 0.47, "DD-RSH-CAM": 0.35}, {"member": "GaAs (F-43m)", "note": "It was also given starting structures that our other runs suggested, which other members may have lacked.", "r²SCAN": 0.73, "HSE06": 0.64, "DD-RSH-CAM": 0.52}, {"member": "Ga7AlAs8 (F-43m)", "r²SCAN": 0.86, "HSE06": 0.81, "DD-RSH-CAM": 0.82}, {"member": "Ga3AlAs4 (P-43m)", "r²SCAN": 0.85, "HSE06": 0.77, "DD-RSH-CAM": 0.69}, {"member": "GaAlAs2 (P-4m2)", "r²SCAN": 0.93, "HSE06": 0.81, "DD-RSH-CAM": 0.75}, {"member": "ZnInGaO4 (R3m)", "r²SCAN": 2.88, "HSE06": 2.81, "DD-RSH-CAM": 3.81}, {"member": "GaP (F-43m)", "note": "It was also given starting structures that our other runs suggested, which other members may have lacked.", "r²SCAN": 1.18, "HSE06": 1.08, "DD-RSH-CAM": 1.04}, {"member": "Ga3AlP4 (P-43m)", "r²SCAN": 1.19, "HSE06": 1.14, "DD-RSH-CAM": 1.08}, {"member": "GaAl3P4 (P-43m)", "r²SCAN": 1.3, "HSE06": 1.18, "DD-RSH-CAM": 1.14}, {"member": "GaN (P6_3mc)", "r²SCAN": 2.23, "HSE06": 2.02, "DD-RSH-CAM": 2.19}, {"member": "Ga2O3 (C2/m)", "note": "None was found in each method."}, {"member": "Ga2O3 (R-3c)", "note": "None was found in HSE06. None is counted, though there may be one, in r²SCAN.", "DD-RSH-CAM": 5.49}], "agreement": {"margin": 0.05, "all methods": {"on_each_member's_sign": {"agree": 11, "disagree": 0}, "on_each_pair's_order": {"agree": 48, "disagree": 1, "too_close_to_tell": 6}}, "HSE06 against DD-RSH-CAM": {"on_each_member's_sign": {"agree": 11, "disagree": 0}, "on_each_pair's_order": {"agree": 48, "disagree": 0, "too_close_to_tell": 7}, "mean_difference": -0.0591, "mean_absolute_difference_as_percent_of_the_mean_size": 13.3, "mean_absolute_difference_in_changes_between_members_as_percent_of_their_mean_size": 26.5}, "r²SCAN against DD-RSH-CAM": {"on_each_member's_sign": {"agree": 9, "disagree": 0}, "on_each_pair's_order": {"agree": 33, "disagree": 1, "too_close_to_tell": 2}, "mean_difference": 0.0122, "mean_absolute_difference_as_percent_of_the_mean_size": 16.4, "mean_absolute_difference_in_changes_between_members_as_percent_of_their_mean_size": 28.2}, "r²SCAN+rVV10 against DD-RSH-CAM": {"on_each_member's_sign": {"agree": 2, "disagree": 0}, "on_each_pair's_order": {"agree": 0, "disagree": 0, "too_close_to_tell": 1}, "mean_difference": 0.175, "mean_absolute_difference_as_percent_of_the_mean_size": 41.7, "mean_absolute_difference_in_changes_between_members_as_percent_of_their_mean_size": 135.7}}}, {"quantity": "formation energy from the elements at 0 K, with the Fermi level in mid-gap, in eV", "methods_and_checks": ["The guest comes from its element at 0 K, and any atom that it replaces returns to its own, so no compound limits their chemical potentials. The Fermi level is in the middle of HSE06's gap, and each method has its own lowest charge there. The elements have r²SCAN's structures and magnetic orders in each method, but for weak moments and moves worth under 0.05 eV, and any change that r²SCAN found in a larger supercell is added in each. Unless it's noted otherwise, the r²SCAN and rev-vdW-DF2 values are VASP's, shifted by our DFT code's difference from it on single points in r²SCAN. The HSE06 value comes from the same code and supercells as its levels, with no dispersion forces. The rev-vdW-DF2 value comes from single points in VASP on r²SCAN's structures and spins, at each charge within 0.5 eV of the lowest in r²SCAN. HSE06's and rev-vdW-DF2's formation energies haven't been checked against measurements."], "members": [{"member": "GaSb (F-43m)", "note": "HSE06's value rests on elemental Rh, and a hybrid is poorly suited to a metal with partly filled d bands.", "r²SCAN+rVV10": 1.29, "HSE06": 1.08, "rev-vdW-DF2": 1.06}, {"member": "GaAlSb2 (P-4m2)", "note": "The charge in mid-gap is 0 in r²SCAN+rVV10, −1 in HSE06, 0 in rev-vdW-DF2. HSE06's value rests on elemental Rh, and a hybrid is poorly suited to a metal with partly filled d bands.", "r²SCAN+rVV10": 1.7, "HSE06": 1.34, "rev-vdW-DF2": 1.49}, {"member": "GaAs (F-43m)", "note": "The charge in mid-gap is 0 in r²SCAN, −1 in HSE06, 0 in rev-vdW-DF2. HSE06's value rests on elemental Rh, and a hybrid is poorly suited to a metal with partly filled d bands. It was also given starting structures that our other runs suggested, which other members may have lacked.", "r²SCAN": 1.91, "HSE06": 1.67, "rev-vdW-DF2": 1.71}, {"member": "Ga7AlAs8 (F-43m)", "note": "HSE06's value rests on elemental Rh, and a hybrid is poorly suited to a metal with partly filled d bands.", "r²SCAN": 2.0, "HSE06": 1.84, "rev-vdW-DF2": 1.74}, {"member": "Ga3AlAs4 (P-43m)", "note": "The charge in mid-gap is 0 in r²SCAN, −1 in HSE06, 0 in rev-vdW-DF2. HSE06's value rests on elemental Rh, and a hybrid is poorly suited to a metal with partly filled d bands.", "r²SCAN": 1.99, "HSE06": 1.67, "rev-vdW-DF2": 1.95}, {"member": "GaAlAs2 (P-4m2)", "note": "The charge in mid-gap is 0 in r²SCAN, −1 in HSE06, 0 in rev-vdW-DF2. HSE06's value rests on elemental Rh, and a hybrid is poorly suited to a metal with partly filled d bands.", "r²SCAN": 2.11, "HSE06": 1.76, "rev-vdW-DF2": 2.06}, {"member": "ZnInGaO4 (R3m)", "note": "The charge in mid-gap is 0 in r²SCAN, 0 in HSE06, +1 in rev-vdW-DF2. HSE06's value rests on elemental Rh, and a hybrid is poorly suited to a metal with partly filled d bands.", "r²SCAN": 4.75, "HSE06": 4.3, "rev-vdW-DF2": 4.84}, {"member": "GaP (F-43m)", "note": "The charge in mid-gap is 0 in r²SCAN, −1 in HSE06, 0 in rev-vdW-DF2. HSE06's value rests on elemental Rh, and a hybrid is poorly suited to a metal with partly filled d bands. It was also given starting structures that our other runs suggested, which other members may have lacked.", "r²SCAN": 1.57, "HSE06": 1.37, "rev-vdW-DF2": 1.43}, {"member": "Ga3AlP4 (P-43m)", "note": "The charge in mid-gap is 0 in r²SCAN, −1 in HSE06, 0 in rev-vdW-DF2. HSE06's value rests on elemental Rh, and a hybrid is poorly suited to a metal with partly filled d bands.", "r²SCAN": 1.82, "HSE06": 1.57, "rev-vdW-DF2": 1.72}, {"member": "GaAl3P4 (P-43m)", "note": "HSE06's value rests on elemental Rh, and a hybrid is poorly suited to a metal with partly filled d bands.", "r²SCAN": 2.11, "HSE06": 1.87, "rev-vdW-DF2": 2.12}, {"member": "GaN (P6_3mc)", "note": "The charge in mid-gap is +1 in r²SCAN, 0 in HSE06, +1 in rev-vdW-DF2. HSE06's value rests on elemental Rh, and a hybrid is poorly suited to a metal with partly filled d bands.", "r²SCAN": 4.82, "HSE06": 4.56, "rev-vdW-DF2": 4.79}, {"member": "Ga2O3 (C2/m)", "note": "HSE06's value rests on elemental Rh, and a hybrid is poorly suited to a metal with partly filled d bands.", "r²SCAN": 3.06, "HSE06": 2.54, "rev-vdW-DF2": 3.1}, {"member": "Ga2O3 (R-3c)", "note": "HSE06's value rests on elemental Rh, and a hybrid is poorly suited to a metal with partly filled d bands.", "r²SCAN": 3.2, "HSE06": 2.7, "rev-vdW-DF2": 3.24}], "agreement": {"margin": 0.1, "all methods": {"on_each_member's_sign": {"agree": 13, "disagree": 0}, "on_each_pair's_order": {"agree": 65, "disagree": 1, "too_close_to_tell": 12}}, "rev-vdW-DF2 against HSE06": {"on_each_member's_sign": {"agree": 13, "disagree": 0}, "on_each_pair's_order": {"agree": 65, "disagree": 1, "too_close_to_tell": 12}, "mean_difference": 0.229, "mean_absolute_difference_as_percent_of_the_mean_size": 11.4, "mean_absolute_difference_in_changes_between_members_as_percent_of_their_mean_size": 22.1}, "r²SCAN against HSE06": {"on_each_member's_sign": {"agree": 11, "disagree": 0}, "on_each_pair's_order": {"agree": 44, "disagree": 0, "too_close_to_tell": 11}, "mean_difference": 0.317, "mean_absolute_difference_as_percent_of_the_mean_size": 13.5, "mean_absolute_difference_in_changes_between_members_as_percent_of_their_mean_size": 12.3}, "r²SCAN+rVV10 against HSE06": {"on_each_member's_sign": {"agree": 2, "disagree": 0}, "on_each_pair's_order": {"agree": 1, "disagree": 0}, "mean_difference": 0.285, "mean_absolute_difference_as_percent_of_the_mean_size": 23.6, "mean_absolute_difference_in_changes_between_members_as_percent_of_their_mean_size": 57.7}}}]}